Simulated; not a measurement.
{"formula": "Sc4AuIn3", "space_group": "P4/mmm", "property": "magnetic moments under pressure", "method": {"name": "r²SCAN, from cells of slightly less and more volume with the shape and atoms relaxed, at 0 K", "program": "dft", "known_error": "In our tests of r²SCAN on three strongly magnetic metals, the net moment's fall with pressure was within 12% of the measured one in two of them, but three times too small in YFe₂, and in 29 crystals whose d ln m/d ln V was 1 or more, another meta-GGA found no magnetic order in half, and typically differed by a factor of two in the rest."}, "notes": ["The values leave out spin–orbit coupling."], "caution": "The crystal's structure or ground state is in some doubt; see the notes after the results.", "structure": {"cell": {"a": 3.279, "c": 16.118}, "sites": [["Sc", "2g", 0, 0, 0.1091], ["Sc", "2g", 0, 0, 0.3694], ["Au", "1c", 0.5, 0.5, 0], ["In", "1d", 0.5, 0.5, 0.5], ["In", "2h", 0.5, 0.5, 0.2391]], "relaxed_in": "r²SCAN", "starting_structure": "a calculated one from the Alexandria database"}, "values": {"log_moment_slope_with_log_volume": 0.5, "hydrostatic_bulk_modulus_GPa": 77.9}, "ground_state": {"method": "r²SCAN", "program": "dft", "energy_above_hull_meV_per_atom": 27, "magnetic_order": "antiferromagnetic", "kind_of_order_is_decided_in_this_method": false}, "notes_on_the_results": {"notes": ["With 2% less and more volume (steps of 0.02 in ln V), and the shape and atoms relaxed, in the same magnetic order, the pressure changes by +1.62 and −1.50 GPa, which is a bulk modulus of 77.9 GPa. Each 1% of volume changes a by 0.37% and c by 0.26%.", "The integral of the spin density's size, which is 0.22 μB per atom, changes by −1.00% when squeezed and by +1.01% when stretched, so d ln m/d ln V is 0.50.", "The remaining notes are on the crystal's structure and ground state.", "The magnetic order is undecided, since the lowest states are too close to rank with confidence. DFT often gives a metal weak moments that the real one lacks, so this one's may not be real."]}, "run_times": {"this_property": ["r²SCAN relaxation in a fixed cell, 5 runs (8 atoms, 484 k-points, spin-polarised): from 23 s (1 step) to 43 s (4 steps) on 16 vCPUs (AMD EPYC), summing to 2.7 min."]}}